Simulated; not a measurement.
{"formula": "Mg6CdZnO8", "space_group": "P4/mmm", "property": "point defect", "of": {"defect": "Al on Mg's site", "site": ["Mg", "1b", 0, 0, 0.5]}, "method": {"name": "r²SCAN supercell at one k-point, searched from several starting structures in PBEsol, corrected for its size, and set against HSE06's band edges", "program": "VASP 6.6.1, with our DFT code for the band edges and the permittivity, and pydefect 0.10.1 for the correction"}, "notes": ["The remaining notes are on the crystal's structure and ground state.", "The gap of an oxide of Zn, Cd, In or tetravalent Sn in r²SCAN is often half the real one."], "caution": "Some of these results are doubtful; see the notes after them.", "values": {"host_band_gap_eV": 2.96, "stable_charges": [1, 0], "transition_levels": [{"charges": "+1/0", "above_valence_band_eV": 2.94, "below_conduction_band_eV": 0.02, "kind": "shallow donor"}], "formation_energy_with_fermi_level_at_valence_band_top_eV": {"+1": -0.22, "0": 2.72}, "formation_energy_with_fermi_level_in_mid_gap_eV": 1.26, "growth_for_these_energies": {"favours_the_defect": "most", "chemical_potentials_from_elements_at_0_K_eV": {"Al": -4.73, "Mg": -3.43}, "in_equilibrium_with": ["the phases into which the crystal would decompose, in its place", "elemental Cd", "solid CdO from the Materials Project", "solid MgO from the Materials Project", "solid ZnO from the Materials Project", "solid ZnAl₂O₄ from the Materials Project"]}}, "structure": {"cell": {"a": 4.32, "c": 8.57}, "sites": [["Mg", "1a", 0, 0, 0], ["Mg", "1b", 0, 0, 0.5], ["Mg", "4i", 0, 0.5, 0.2565], ["Cd", "1c", 0.5, 0.5, 0], ["Zn", "1d", 0.5, 0.5, 0.5], ["O", "2e", 0, 0.5, 0.5], ["O", "2f", 0, 0.5, 0], ["O", "2g", 0, 0, 0.25], ["O", "2h", 0.5, 0.5, 0.2651]], "relaxed_in": "r²SCAN", "starting_structure": "a calculated one from the Materials Project"}, "ground_state": {"method": "r²SCAN", "program": "our DFT code", "energy_above_hull_meV_per_atom": 79, "magnetic_order": "none"}, "notes_on_the_results": {"notes": ["Charges from +1 to −1 were calculated, in a supercell of 80 atoms whose images lie 9.6 Å apart. There, at one mean-value k-point, away from Γ, VASP relaxed 13 defect structures with PBEsol, and then, with r²SCAN, the best at each charge that the defect held. A relaxation stops, often at its first step in the second functional, once it is predicted to gain under 4 meV more in the first or 8 meV in the second, and that gain is counted. One that runs out of steps may have up to 50 meV left. The size correction (after Kumagai and Oba) uses a static permittivity of 12.9 to 15.3 by axis. Of three sites it is on the one that is lowest at a charge of +1, by 0.00 and 0.03 eV in PBEsol. Its other charges were started only there, and on another site its levels may differ.", "Aligned by the mean electrostatic potential, HSE06's valence-band top lies 0.78 eV below r²SCAN's, and its conduction-band bottom 0.14 eV above r²SCAN's, whose gap is 2.04 eV with the supercell's settings. Unless it is said below, a deep level stays put while those edges move, so its depth changes by that edge's shift.", "The level (+1/0) is shallow: no deeper state of its electron was found by a search that began in PBEsol, and a hydrogen-like model with a calculated band mass of 0.3 free-electron masses binds it by roughly 0.019 eV.", "At a charge of +1, it has 6 O at 1.99 to 2.02 Å, where Mg had 6 O at 2.15 Å.", "These energies put the crystal 79 meV per atom above its competing phases of other formulas, so it is taken as level with them, which narrows the chemical potentials' range or fixes them.", "At a charge of −1 the extra electrons spread widely from each of the search's usual starting structures that settled in PBEsol, whose conduction band lies too low. So four distorted starting structures were relaxed again at a k-point where that band lies 1.18 eV higher. The lowest structure that kept those electrons localised was relaxed in r²SCAN at the usual k-point, and kept them there too.", "With the Fermi level at the valence-band top, the formation energy is 8.49 eV at a charge of −1. By these runs that charge is never stable, and in a larger cell the defect may not keep it.", "O₂ is taken as no richer than at 1000 K and 1 bar, and all else is at 0 K. With the Fermi level less than 0.22 eV above the valence-band top its energy is below zero, so it would form until it had pushed the Fermi level back. No growth is in equilibrium with so unstable a crystal. Its own atoms' chemical potentials are on average 0.08 eV higher than those that are used, and one element's may be many times that, which would shift the formation energies, but not the levels.", "Only the nearest neighbours are listed, so longer bonds may be left out. HSE06 often makes so wide a gap too narrow, by a few tenths of an eV or, in the widest, by over 2 eV, so levels may lie further from one edge or both than is given, and one just inside the true gap may be missed. The edges' error also passes into the formation energies of charged states, and of those with a shallow or localised carrier.", "Another form of this crystal is 1 meV per atom lower, so this one may be unstable to a distortion that this supercell can't hold."], "on_the_method": {"known_error": "Twenty donors' levels were 0.15 eV from measured ones on average, but the seven deeper than 0.1 eV were 0.4 off and the worst 1.4; formation energies were 0.5 eV off for Schottky and Frenkel pairs, nearly all in halides, and a like calculation of neutral oxygen vacancies was 0.8 eV off."}}, "run_times": {"this_property": ["Our DFT code, r²SCAN single point (16 atoms, 64 k-points): 8 s on 4 vCPUs (Intel Xeon).", "Our DFT code, HSE06 single point (16 atoms, 64 k-points): 21 s on 16 vCPUs (Intel Xeon).", "Our DFT code, r²SCAN single point with band energies (16 atoms, 128 k-points, bands at 4 k-points): 10 s on 4 vCPUs (Intel Xeon).", "Our DFT code, r²SCAN DFPT Γ-point phonons, permittivity and Born charges with their ground state (16 atoms, 64 k-points, further k-points of its own for the field's response): 37 s on 16 vCPUs (AMD EPYC).", "pydefect, finite-size charge corrections, 13 runs: 2 to 3 s each on 4 vCPUs (AMD EPYC), summing to 35 s.", "Its runs, timed or not, include those on the perfect crystal, and any on an element, but not those behind its hull of competing phases."]}}